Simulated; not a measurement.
{"material": "amorphous Sb₂₅As₂₃Ge₁₂Se₄₀", "family": "selector and phase-change alloys", "design": {"base": "Se", "second": "Ge", "second_percent": 12, "third": "Sb", "third_percent": 25, "fourth": "As", "fourth_percent": 23}, "nominal_atomic_percent": {"As": 23.0, "Ge": 12.0, "Sb": 25.0, "Se": 40.0}, "method": "One cell of this glass, which learned potentials quenched from the melt and DFT then relaxed. One cell's values scatter about the glass's. The melts were cooled under a load, which was chosen to bring six trial glasses near their measured densities. So fast a quench leaves more disorder than a real glass has, and the composition may really crystallise or unmix. VASP then calculated the cells in r²SCAN+rVV10 at one k-point, without spin. A cell counts as relaxed if no force is over 0.15 eV/Å. A learned potential proposes how the ions follow a strain or a field, and directions in which it slides are pinned. That can leave one cell's modulus a fifth too high. The moduli are Voigt's averages, an upper bound. Neighbours are counted within 0.4 Å of the sum of their covalent radii but not across four-membered rings, and their means are over the atoms. The mean bond length averages each kind of bond's median. The formation energy is from the elements' crystals and molecules, whose runs had their own cutoff and k-meshes, with no correction. The electrons' responses are plain r²SCAN's. The spectrum is of independent electrons on a finer mesh, with the empty bands raised by HSE06's shift. Tauc's line is fitted where α is 100,000 to 400,000 per cm. The index is at 1550 nm, from that spectrum alone. The index leaves out the defects' absorption, below the Tauc gap or under 0.25 eV in r²SCAN. A nearly gapless cell's index can be a fifth from the others'.", "check_against_measurements": {"summary": "Against measurements on chalcogenide films and glasses, this method's mean error, and its root-mean-square error in a change, were: density 3% low and 4% (32 cases, and 1 with no value); Young's modulus 14% low and 20% (32 cases); index 7% high and 11% (18 cases); dielectric constant κ 4% high and 24% (8 cases, and 2 with no value); Tauc gap 22% low and 29% (27 cases). Over amorphous materials of all sorts, they were 1% high and 2% for 50 bond lengths, and 1% high and 13% for 53 coordination numbers. Between like materials the Tauc gap did no better than predicting no change. There were too few cases to judge dielectric constant κ. No formation energy or thermal conductivity was compared.", "properties": {"density": {"bar": "met", "least_change_taken_as_resolved": "10%"}, "Young's modulus": {"bar": "missed, with an error in a change of 20%, against a bar of 13% and 44% for predicting no change", "least_change_taken_as_resolved": "22%"}, "refractive index": {"bar": "missed, with an error in a change of 11%, against a bar of 3.5% and 22% for predicting no change", "least_change_taken_as_resolved": "13%"}, "mean bond length": {"bar": "missed, with an error in a change of 2.7% among films, against a bar of 2% and 22% for predicting no change", "least_change_taken_as_resolved": "4%"}, "mean coordination number": {"bar": "missed, with an error in a change of 13% (15% among films), against a bar of 10% and 69% for predicting no change", "least_change_taken_as_resolved": "17%"}}, "failed": {"Tauc gap, between like materials": "an error in a change of 29%, against a bar of 9% and 24% for predicting no change"}}, "atoms_in_the_cell": {"As": 23, "Ge": 12, "Sb": 25, "Se": 40}, "density_g_per_cm3": 4.878, "youngs_modulus_gpa": 20.127, "mean_coordination": 2.72, "mean_bond_length_angstrom": 2.553, "formation_energy_ev_per_atom": -0.069, "static_dielectric_constant": 14.683, "refractive_index": 3.297, "tauc_gap_ev": 1.165, "bulk_modulus_gpa": 18.647, "shear_modulus_gpa": 7.623, "electronic_dielectric_constant": 10.081, "hse06_gap_between_levels_at_gamma_ev": 1.062, "failures": [], "structure_from_the_learned_potential": {"cubic_cell_side_angstrom": 14.227, "positions_angstrom": {"As": [[8.958, 8.738, 3.156], [0.248, 13.799, 1.868], [0.411, 11.492, 9.115], [12.972, 5.505, 8.454], [13.547, 7.292, 12.179], [1.994, 13.381, 8.8], [10.824, 4.756, 7.537], [5.285, 8.549, 5.036], [2.878, 8.938, 4.383], [4.661, 5.798, 2.872], [4.629, 2.651, 10.831], [6.866, 8.652, 1.835], [10.212, 5.732, 11.407], [3.942, 4.88, 13.676], [10.805, 12.967, 9.096], [10.464, 7.938, 6.183], [0.423, 5.987, 13.859], [6.028, 10.939, 4.972], [9.421, 9.988, 7.121], [3.043, 7.224, 13.496], [5.14, 0.581, 9.619], [2.725, 7.283, 2.573], [12.476, 5.193, 0.449]], "Ge": [[12.562, 5.463, 10.902], [0.775, 5.923, 3.249], [1.712, 7.615, 6.148], [10.149, 2.893, 4.205], [8.998, 3.781, 10.467], [4.781, 8.753, 7.41], [7.202, 3.345, 13.253], [12.526, 12.33, 13.971], [10.739, 9.571, 1.673], [3.48, 13.111, 3.521], [12.356, 7.771, 7.73], [5.976, 10.836, 2.552]], "Sb": [[1.048, 7.822, 10.194], [8.696, 10.97, 4.688], [4.211, 1.078, 7.048], [9.506, 11.246, 10.733], [7.085, 9.078, 13.429], [13.069, 12.992, 10.605], [1.816, 4.122, 12.223], [4.29, 10.615, 10.429], [8.728, 6.517, 7.694], [14.095, 11.975, 3.876], [0.818, 2.877, 7.637], [1.518, 10.419, 11.288], [12.386, 6.347, 2.861], [6.658, 12.003, 13.381], [6.674, 2.51, 7.178], [13.462, 2.28, 13.855], [3.618, 3.636, 1.756], [9.354, 7.912, 10.161], [8.958, 1.407, 1.452], [6.484, 3.188, 4.424], [7.815, 0.05, 9.593], [6.47, 4.534, 9.885], [3.449, 13.313, 11.068], [13.604, 1.472, 4.095], [10.046, 6.172, 14.083]], "Se": [[8.72, 4.73, 4.541], [3.744, 11.299, 1.931], [7.474, 3.607, 1.335], [3.3, 3.394, 8.112], [1.564, 1.758, 5.464], [3.261, 6.816, 11.136], [7.307, 12.56, 1.599], [12.255, 10.917, 12.114], [12.092, 3.048, 5.564], [0.802, 5.512, 5.603], [14.121, 9.073, 6.75], [2.402, 0.465, 2.128], [1.635, 1.661, 13.196], [4.738, 5.01, 5.149], [12.92, 3.134, 11.353], [11.087, 11.938, 1.607], [0.6, 12.111, 0.146], [2.029, 12.384, 5.252], [7.93, 0.272, 7.018], [10.342, 2.792, 8.8], [5.459, 1.798, 12.956], [3.21, 7.024, 7.877], [4.456, 9.177, 13.744], [6.535, 8.372, 8.848], [3.885, 10.916, 7.871], [1.059, 3.807, 2.248], [5.307, 14.226, 4.363], [8.798, 0.91, 4.034], [6.868, 5.52, 12.319], [8.95, 12.954, 12.607], [11.29, 11.517, 7.233], [11.766, 0.279, 13.358], [11.771, 8.857, 9.763], [0.541, 0.965, 9.417], [12.882, 8.823, 2.32], [10.308, 8.763, 13.673], [11.085, 2.775, 2.028], [12.565, 13.62, 5.178], [7.321, 11.781, 9.311], [9.198, 2.384, 12.383]]}}, "structure_relaxed_by_dft": {"cubic_cell_side_angstrom": 14.414, "positions_angstrom": {"As": [[9.036, 8.832, 3.198], [0.247, 13.87, 1.919], [0.366, 11.664, 9.287], [13.125, 5.627, 8.478], [13.699, 7.4, 12.254], [1.955, 13.554, 8.865], [10.979, 4.826, 7.51], [5.36, 8.67, 5.148], [2.949, 9.067, 4.481], [4.628, 5.845, 2.906], [4.761, 2.646, 11.081], [6.912, 8.779, 1.894], [10.346, 5.896, 11.483], [3.949, 4.924, 13.864], [10.897, 13.179, 9.272], [10.655, 8.102, 6.225], [0.353, 6.103, 13.997], [6.115, 11.096, 5.038], [9.519, 10.114, 7.21], [3.069, 7.278, 13.658], [5.192, 0.609, 9.774], [2.731, 7.383, 2.669], [12.597, 5.263, 0.459]], "Ge": [[12.703, 5.604, 10.924], [0.744, 6.039, 3.324], [1.788, 7.722, 6.254], [10.38, 2.838, 4.26], [9.146, 3.892, 10.614], [4.889, 8.855, 7.574], [7.426, 3.318, 13.475], [12.672, 12.437, 14.162], [10.821, 9.698, 1.697], [3.588, 13.333, 3.543], [12.583, 7.932, 7.768], [6.057, 10.994, 2.591]], "Sb": [[1.088, 7.913, 10.311], [8.783, 11.054, 4.756], [4.308, 1.191, 7.236], [9.55, 11.432, 10.818], [7.131, 9.111, 13.659], [13.146, 13.144, 10.793], [1.754, 4.247, 12.413], [4.253, 10.792, 10.584], [8.994, 6.651, 7.753], [0.035, 12.073, 3.965], [0.824, 2.895, 7.783], [1.488, 10.516, 11.441], [12.52, 6.488, 2.848], [6.73, 12.06, 13.538], [6.781, 2.641, 7.312], [13.41, 2.43, 13.754], [3.501, 3.731, 1.762], [9.584, 8.096, 10.198], [9.161, 1.274, 1.532], [6.63, 3.202, 4.512], [7.885, 0.101, 9.727], [6.552, 4.577, 10.159], [3.407, 13.533, 11.124], [13.85, 1.412, 4.187], [10.211, 6.305, 14.176]], "Se": [[8.955, 4.683, 4.646], [3.821, 11.481, 1.979], [7.729, 3.516, 1.381], [3.314, 3.439, 8.275], [1.592, 1.789, 5.612], [3.29, 6.887, 11.282], [7.424, 12.656, 1.55], [12.376, 11.064, 12.268], [12.317, 2.966, 5.651], [0.709, 5.685, 5.69], [0.024, 9.229, 6.923], [2.367, 0.446, 2.18], [1.469, 1.835, 13.512], [4.859, 5.025, 5.185], [13.203, 3.28, 11.21], [11.237, 12.061, 1.632], [0.57, 12.213, 0.166], [2.193, 12.556, 5.307], [7.985, 0.375, 7.146], [10.401, 2.934, 8.839], [5.72, 1.712, 13.117], [3.33, 7.061, 7.932], [4.499, 9.209, 13.992], [6.598, 8.528, 9.082], [3.868, 10.981, 8.007], [0.928, 3.942, 2.24], [5.455, 14.399, 4.354], [8.985, 0.872, 4.115], [6.953, 5.496, 12.591], [9.026, 13.048, 12.78], [11.286, 11.787, 7.316], [11.874, 0.23, 13.655], [11.981, 9.069, 9.784], [0.464, 0.927, 9.482], [12.997, 8.961, 2.298], [10.378, 8.919, 13.854], [11.325, 2.608, 2.084], [12.898, 13.693, 5.278], [7.385, 12.018, 9.387], [9.469, 2.499, 12.524]]}}, "run_times": ["melt and quench on a learned NEP in LAMMPS, and an anneal on PET-MAD-S 1.6, 6 runs (100 atoms): 950 to 1,051 s each on 4 vCPUs (AMD EPYC).", "r²SCAN+rVV10 relaxation in VASP, 6 runs (100 atoms): 681 to 2,418 s each on 16 vCPUs (AMD EPYC, Intel Xeon).", "r²SCAN response to a field in VASP, 3 runs (100 atoms): 1,236 to 1,782 s each on 16 vCPUs (AMD EPYC, Intel Xeon).", "r²SCAN+rVV10 force constants in VASP, 3 runs (100 atoms): 390 to 552 s each on 16 vCPUs (AMD EPYC).", "r²SCAN+rVV10 elastic constants in VASP, 6 runs (100 atoms): 653 to 1,448 s each on 16 vCPUs (AMD EPYC, Intel Xeon).", "HSE06 levels in VASP, 4 runs (100 atoms): 149 to 213 s each on 16 vCPUs (AMD EPYC, Intel Xeon).", "r²SCAN optical spectrum in VASP, 4 runs (100 atoms): 366 to 617 s each on 16 vCPUs (AMD EPYC, Intel Xeon).", "r²SCAN response to a field in VASP, with no result: 4,036 s on 16 vCPUs (AMD EPYC)."]}